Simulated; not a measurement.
{"reaction": "B(NMe2)(OH)2 → B(NMe2)(OH) + OH", "what": "Loss of OH from (dimethylamino)dihydroxyborane as a radical, in the gas", "ligands": {"NMe2": "dimethylamido", "OH": "hydroxo"}, "about": "Each species is calculated as one uncharged molecule in vacuum, in its lowest form found, whatever its form in a real solid, liquid or vapour. Molecules are chosen to fill series, and some have never been made.", "series": ["Loss of OH from M(NMe2)(OH)2 as a radical, in the gas", "Loss of X from B(NMe2)X2 as a radical, in the gas", "Loss of OH from B(OH)2Z as a radical, in the gas", "Loss of OH from B(OH)ₙ(NMe2)₃₋ₙ as a radical, in the gas"], "method": {"program": "The DFT code, in Gaussian basis sets, with all electrons and scalar relativity (X2C).", "structures": "Shapes, conformers and spins were searched with the learned potential OrbMol-v2. The lowest few of each spin were then relaxed in PBE0-D3(BJ), which also gave the harmonic vibrations. That used x2c-TZVPPall on C and H, and the energies' basis on other atoms.", "energies": "Single points on those structures, each with a search for lower electronic states, in x2c-TZVPPall (quadruple zeta from K on) with added diffuse functions, and with no counterpoise correction. Open shells are unrestricted, and so is a singlet where that lowers it. Each species has the spin that is lowest in ωB97M-V, which is the main method. ωB97M(2) is a double hybrid.", "CCSD(T)": "On restricted Hartree–Fock orbitals, in x2c-TZVPPall, plus MP2's change on going to x2c-QZVPPall with added diffuse functions. Hf to Hg instead have cc-pwCVTZ-PP and cc-pwCVQZ-PP, with core potentials. The valence is correlated, with any shells just under it, and the rest is frozen. It isn't extrapolated to a complete basis.", "thermal_terms": "An ideal gas at 1 bar, of rigid rotors with PBE0-D3(BJ)'s unscaled harmonic vibrations. The entropy of modes under about 100 cm⁻¹ is damped by Grimme's formula. Only one conformer counts, so entropies and free energies of floppy molecules are rough. All the methods share these terms, and the spin–orbit shift.", "charges_and_bond_orders": "Intrinsic charges and spin populations come from the DFT code's own form of intrinsic atomic orbitals, and bond orders are Wiberg–Mayer indices in similar orbitals.", "spin_orbit_coupling": "Only degenerate radicals' first-order lowering is counted, from their PBE0 orbitals, or for a free atom from the DFT code's built-in PBE atom."}, "check_against_measurements": "This reaction counts as unchecked, as the check had too few cases like it. On 36 measured main-group bond enthalpies (nearly all to H, halogens or alkyls, and none of them to Ga or In), ωB97M-V is off by a mean of 10 kJ/mol (3.1%), and passes the marks that were set beforehand.", "check_of_the_search": "Of 139 random reactions that were searched again, with 2.5 times the effort and other random starts, 0 of 263 species and 2 of 32 saddles came out over 4 kJ/mol lower. The largest fall in a barrier was 41 kJ/mol (13%). The reaction enthalpies moved by a mean of 0.1 kJ/mol (0.04%). That leaves out 1 whose repeat hadn't ended.", "products_less_reactants": {"enthalpy_at_298_K_kJ_per_mol": {"ωB97M-V": 602.4, "PBE0-D3(BJ)": 578.7, "r²SCAN-D4": 571.0, "ωB97M(2)": 598.5, "CCSD(T)": 595.5}, "agreement": "The 5 values agree on its sign. They span 31 kJ/mol, or 5% of ωB97M-V's.", "its_parts_kJ_per_mol": {"ωB97M-V electronic energy": 618.5, "spin–orbit shift": -0.8, "PBE0-D3(BJ) zero-point energy": -21.3, "heating to 298 K": 5.9}, "PBE0-D3(BJ)_entropy_at_298_K_J_per_mol_K": 161, "ωB97M-V_Gibbs_energy_at_1_bar_kJ_per_mol": {"298 K": 554, "500 K": 520, "700 K": 486}, "D3(BJ)_dispersion's_part_of_PBE0's_value_kJ_per_mol": 3.6}, "the_broken_bond_in_PBE0-D3(BJ)": {"ligand": "OH", "distances_Å": {"B–O": 1.38}, "bond_order": 1.06, "relaxed_force_constant_N_per_m": 572, "ligand's_intrinsic_charge_e": -0.25, "ligand's_Bader_charge_e": -0.81, "electronic_energy_to_part_the_unrelaxed_fragments_kJ_per_mol": 599, "their_relaxation_afterwards_kJ_per_mol": {"the rest": -4, "the ligand": -1}}, "ceilings_on_the_rate": {"method": "A rough ceiling, as no path was searched: the equilibrium constant, times the rate at which the two products would rejoin if every collision of hard spheres 5 Å across did so, and at most kT/h. A barrier to rejoining, a change of spin or the need to line up makes the real rate lower, perhaps by powers of ten. It's the forward rate alone, in the high-pressure limit, so a small molecule at a reactor's pressure can be far slower, and a surface far faster. The rates aren't checked against measurements, and an error of 10 kJ/mol changes one 8-fold at 300 °C. The methods share their entropies, whose error can be tenfold too, and isn't in the spread.", "200 °C": {"log10_of_the_rate_per_s": {"ωB97M-V": -47.9, "PBE0-D3(BJ)": -45.3, "r²SCAN-D4": -44.5, "ωB97M(2)": -47.5, "CCSD(T)": -47.2}, "spread_across_methods_in_powers_of_ten": 3.5, "in_ωB97M-V": {"set_by": "the products' parting", "ΔH_kJ_per_mol": 603, "log10_of_the_prefactor_of_exp(−ΔH/RT)_per_s": 18.7}}, "300 °C": {"log10_of_the_rate_per_s": {"ωB97M-V": -36.3, "PBE0-D3(BJ)": -34.1, "r²SCAN-D4": -33.4, "ωB97M(2)": -35.9, "CCSD(T)": -35.7}, "spread_across_methods_in_powers_of_ten": 2.9, "in_ωB97M-V": {"set_by": "the products' parting", "ΔH_kJ_per_mol": 603, "log10_of_the_prefactor_of_exp(−ΔH/RT)_per_s": 18.7}}, "400 °C": {"log10_of_the_rate_per_s": {"ωB97M-V": -28.1, "PBE0-D3(BJ)": -26.3, "r²SCAN-D4": -25.7, "ωB97M(2)": -27.8, "CCSD(T)": -27.6}, "spread_across_methods_in_powers_of_ten": 2.4, "in_ωB97M-V": {"set_by": "the products' parting", "ΔH_kJ_per_mol": 603, "log10_of_the_prefactor_of_exp(−ΔH/RT)_per_s": 18.6}}}, "species": [{"species": "B(NMe2)(OH)2", "name": "(dimethylamino)dihydroxyborane", "formula": "C2H8BNO2", "spin": "singlet", "starts_relaxed": {"by the learned potential": 32, "by DFT, until clearly higher": 2}, "in_PBE0-D3(BJ)": {"bonds_to_the_centre": [{"ligand": "NMe2", "count": 1, "distances_Å": {"B–N": 1.414}, "bond_order": 1.14, "relaxed_force_constant_N_per_m": 601, "ligand's_intrinsic_charge_e": -0.11}, {"ligand": "OH", "count": 2, "distances_Å": {"B–O": 1.376}, "bond_order": 1.06, "relaxed_force_constant_N_per_m": 590, "ligand's_intrinsic_charge_e": -0.25}], "angles_degrees": {"N–B–O": [119, 125], "O–B–O": [117]}, "centre's_charge_e": {"intrinsic": 0.61, "Bader": 2.34}, "dipole_moment_D": 1.76, "highest_filled_level_eV": -6.62, "orbital_gap_eV": 6.29, "zero_point_energy_kJ_per_mol": 308.0, "entropy_at_298_K_J_per_mol_K": 351, "strongest_harmonic_infrared_bands_[cm⁻¹,km/mol]": [[395, 147], [1018, 125], [1405, 307], [1583, 357], [3003, 147]], "atoms_Å": "B 0.000 0.000 0.000; C 1.052 1.522 -1.674; N 0.053 0.552 -1.300; C -0.849 0.224 -2.368; H 1.704 1.730 -0.829; H 0.588 2.462 -1.996; H 1.667 1.154 -2.505; H -0.314 -0.199 -3.228; H -1.597 -0.508 -2.061; H -1.390 1.111 -2.721; O 0.930 0.406 0.929; H 0.791 -0.037 1.765; O -0.928 -0.931 0.419; H -1.560 -1.195 -0.246"}}, {"species": "B(NMe2)(OH)", "name": "(dimethylamido)(hydroxo)boron", "formula": "C2H7BNO", "spin": "doublet", "⟨S²⟩_in_ωB97M-V": 0.752, "starts_relaxed": {"by the learned potential": 32, "by DFT, until clearly higher": 1}, "in_PBE0-D3(BJ)": {"bonds_to_the_centre": [{"ligand": "NMe2", "count": 1, "distances_Å": {"B–N": 1.389}, "bond_order": 1.29, "relaxed_force_constant_N_per_m": 650, "ligand's_intrinsic_charge_e": -0.05}, {"ligand": "OH", "count": 1, "distances_Å": {"B–O": 1.364}, "bond_order": 1.19, "relaxed_force_constant_N_per_m": 601, "ligand's_intrinsic_charge_e": -0.21}], "angles_degrees": {"N–B–O": [123]}, "centre's_charge_e": {"intrinsic": 0.26, "Bader": 1.57}, "centre's_intrinsic_spin_population": 0.92, "dipole_moment_D": 0.46, "highest_filled_level_eV": -5.41, "orbital_gap_eV": 4.42, "zero_point_energy_kJ_per_mol": 264.2, "entropy_at_298_K_J_per_mol_K": 329, "strongest_harmonic_infrared_bands_[cm⁻¹,km/mol]": [[1007, 120], [1274, 124], [1579, 221], [3014, 134], [3951, 154]], "atoms_Å": "B 0.000 0.000 0.000; C -1.912 -1.568 0.295; N -0.509 -1.229 0.401; C 0.319 -2.269 0.957; H -2.465 -0.733 -0.131; H -2.332 -1.799 1.280; H -2.053 -2.445 -0.344; H 0.273 -3.177 0.346; H 1.353 -1.931 1.001; H -0.006 -2.531 1.971; O -0.774 0.991 -0.527; H -0.276 1.774 -0.753"}}, {"species": "OH", "name": "hydroxyl radical", "formula": "HO", "smiles": "[OH]", "spin": "doublet", "⟨S²⟩_in_ωB97M-V": 0.753}], "run_times": ["search over shapes, conformers and spins, with the learned potential OrbMol-v2, 3 runs (2 to 14 atoms): 14 to 48 s each on 4 vCPUs (AMD EPYC, Intel Xeon).", "PBE0-D3(BJ) relaxations and vibrations, in the DFT code, 3 runs (2 to 14 atoms): 5 to 71 s each on 4 vCPUs (AMD EPYC).", "single points in four functionals, with PBE0's charges and bond orders, in the DFT code, 3 runs (2 to 14 atoms): 8 to 60 s each on 4 vCPUs (AMD EPYC).", "CCSD(T) in a triple-zeta basis, and MP2 in a quadruple-zeta one, in the DFT code (14 atoms): 57 s on 16 vCPUs (AMD EPYC).", "CCSD(T) in a triple-zeta basis, and MP2 in a quadruple-zeta one, in the DFT code (12 atoms): 150 s on 8 vCPUs (AMD EPYC).", "CCSD(T) in a triple-zeta basis, and MP2 in a quadruple-zeta one, in the DFT code (2 atoms): 3 s on 4 vCPUs (AMD EPYC).", "PBE0-D3(BJ) single points of the two unrelaxed fragments, in the DFT code (12 atoms): 6 s on 4 vCPUs (AMD EPYC)."]}